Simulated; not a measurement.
{"formula": "SrSc2S4", "space_group": "Pnma", "property": "point defect", "of": {"defect": "Sc vacancy", "site": ["Sc", "4c", 0.0598, 0.25, 0.3903]}, "method": {"name": "HSE06 supercell at one k-point, with the atoms held where r²SCAN left them after a search in PBEsol, and corrected for its size", "program": "VASP 6.6.1, with our DFT code for the band gap and the permittivities, and pydefect 0.10.1 for the correction", "known_error": "This sort of defect wasn't checked systematically, but donors' levels deeper than 0.1 eV were 0.3 eV from measured ones on average, and anion vacancies' 0.5 eV."}, "notes": ["The remaining notes are on the crystal's structure and ground state.", "The gap in r²SCAN is typically 20 to 30% too narrow, by our tests."], "caution": "Some of these results are doubtful; see the notes after them.", "structure": {"cell": {"a": 11.692, "b": 3.793, "c": 13.707}, "sites": [["Sr", "4c", 0.2392, 0.25, 0.1661], ["Sc", "4c", 0.0598, 0.25, 0.3903], ["Sc", "4c", 0.0811, 0.25, 0.9014], ["S", "4c", 0.0863, 0.25, 0.5747], ["S", "4c", 0.2964, 0.25, 0.8398], ["S", "4c", 0.3777, 0.25, 0.5269], ["S", "4c", 0.4721, 0.25, 0.2844]], "relaxed_in": "r²SCAN", "starting_structure": "a measured one from the Crystallography Open Database"}, "values": {"host_band_gap_eV": 2.33, "stable_charges": [3, 1, -1, -3], "transition_levels": [{"charges": "+3/+1", "above_valence_band_eV": 0.15, "below_conduction_band_eV": 2.18}, {"charges": "+1/-1", "above_valence_band_eV": 0.77, "below_conduction_band_eV": 1.57}, {"charges": "-1/-3", "above_valence_band_eV": 1.15, "below_conduction_band_eV": 1.18}]}, "ground_state": {"method": "r²SCAN", "program": "our DFT code", "energy_above_hull_meV_per_atom": 0, "magnetic_order": "none"}, "notes_on_the_results": {"notes": ["Charges from +3 to −3 were calculated, in a supercell of 84 atoms whose images lie 11.4 Å apart. There, at one mean-value k-point, away from Γ, VASP relaxed 48 defect structures with PBEsol, and then, with r²SCAN, the best at each charge that the defect held. A relaxation stops, often at its first step in the second functional, once it is predicted to gain under 4 meV more in the first or 8 meV in the second, and that gain is counted. One that runs out of steps may have up to 50 meV left. The size correction (after Kumagai and Oba) uses a static permittivity of 15.1 to 18.8 by axis. Of two sites it is on the one that is lowest at a charge of −3, by 0.48 eV in PBEsol. Its other charges were started only there, and on another site its levels may differ.", "VASP then ran HSE06 on eight of the defect's structures and on the perfect cell, with the atoms held. Those are the states that were stable in r²SCAN or might become so, and the hybrid hasn't tested any other charge. The valence-band top is the perfect cell's highest level, moved by r²SCAN's step from its k-point to the true top, and the gap of 2.3 eV is HSE06's by our DFT code.", "As the Fermi level rises through the gap, the defect's charge goes from +3 to +1, then −1, then −3. (+3/+1) lies 0.15 eV above the valence-band top and 2.18 eV below the conduction-band bottom. It takes more than one electron at once (negative U), and there the charge +2 lies 0.19 eV higher. (+1/−1) lies 0.77 eV above the valence-band top and 1.57 eV below the conduction-band bottom. It takes more than one electron at once (negative U), and there the charge 0 lies 0.59 eV higher. (−1/−3) lies 1.15 eV above the valence-band top and 1.18 eV below the conduction-band bottom. It takes more than one electron at once (negative U), and there the charge −2 lies 0.29 eV higher.", "Counting from the valence-band top, the study from r²SCAN's energies, in the same gap, has (+3/+1) at 0.13 eV; (+1/−1) at 0.70 eV; (−1/−3) at 1.03 eV.", "At a charge of −3, its 6 nearest S (at first 2.55 to 2.63 Å away) move about 0.1 Å outwards. At a charge of −1, its 6 nearest S (at first 2.55 to 2.63 Å away) move by up to 0.2 Å outwards and 0.6 Å inwards, and two S have formed a bond of 2.09 Å. At a charge of +1, one S atom nearby moves 2.2 Å, into the empty site, and then has 2 S at 2.12 Å. At a charge of +3, one S atom nearby moves 3.0 Å, into the empty site, and then has 3 S at 2.10 to 2.14 Å.", "At a charge of −1 or above, the vacancy's holes can bond the anions around it in many ways. So further starting structures brought those anions together, or moved one towards the empty site. The most promising new structures, if any, were also relaxed in r²SCAN, and count where it finds them clearly lower. A still lower one isn't ruled out. That near the valence-band top, and at so high a charge, (+3/+1) may not lie in the gap at all, given the error of the correction for the cell's size.", "At a charge of +3 it has in effect become S on Sc's site beside a vacancy of S. No barrier to that change was calculated, so a plain vacancy may persist, with other levels. Only the nearest neighbours are listed, so longer bonds may be left out."]}, "run_times": {"this_property": ["Our DFT code, r²SCAN single point (28 atoms, 20 k-points): 49 s on 4 vCPUs (Intel Xeon Platinum 8259CL).", "Our DFT code, HSE06 single point with band energies (28 atoms, 24 k-points, bands at 2 k-points): 4.1 min on 32 vCPUs (AMD EPYC).", "Our DFT code, r²SCAN single point with band energies (28 atoms, 48 k-points, bands at 4 k-points): 11 s on 16 vCPUs (AMD EPYC).", "Our DFT code, r²SCAN DFPT Γ-point phonons, permittivity and Born charges with their ground state (28 atoms, 24 k-points, further k-points of its own for the field's response): 2.6 min on 16 vCPUs (AMD EPYC).", "pydefect, finite-size charge corrections, 64 runs: 2 to 5 s each on 4 vCPUs (AMD EPYC), summing to 2.8 min.", "Its runs, timed or not, include those on the perfect crystal, and the semilocal search for the defect's structures."]}}